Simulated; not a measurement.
{"formula": "Ni3InAs", "space_group": "Pbcm", "property": "orbital make-up of the electronic states", "method": {"name": "r²SCAN, with Löwdin's projections of the states", "program": "our DFT code", "known_error": "In our tests on 61 crystals, our DFT code and VASP agreed within 0.05 eV on a centre and 1 point on a share nine times in ten, but another choice of orbitals often changes a share by 10 to 60% of itself, and typically moves a centre by 0.1 eV, or by 0.3 for an early metal's d and 0.7 for a metal's p."}, "notes": ["Our DFT code projects the states on free atoms' orbitals, made orthogonal by Löwdin's method, and our own script averages over energy, so counts and shares are approximate.", "A shell's centre is the mean energy of the middle 80% of its filled states, over all its element's atoms, and its marks are the means around their 10% and 90% points. Its count includes its share of the bonds, so a formally empty shell has one too.", "Energies are from the Fermi level, and states are counted down to −12 eV, or −17 for In 5s, In 5p, As 4s and As 4p. A shell may have gaps between its marks, so its centre is a mean and needn't be a level. Weight in a distant band can pull a mark far out, and the centre too.", "Densities of states are of both spins, and are converged to about 5%, except beside narrow peaks and in dips. Those at the Fermi level are averaged over about 0.1 eV, so beside a steep edge they take in its tail.", "The rest of the states lies in shells that aren't named, such as most elements' outer s, or in no orbital, as between the atoms. Most metals' empty p shells aren't projected on, so their neighbours' counts and shares take in part of that weight.", "These states are calculated without spin–orbit coupling, which would split In 5p."], "caution": "The crystal's structure or ground state is in some doubt; see the notes after the results.", "structure": {"cell": {"a": 8.269, "b": 6.571, "c": 5.036}, "sites": [["Ni", "4c", 0.1364, 0.25, 0], ["Ni", "4c", 0.655, 0.25, 0], ["Ni", "4d", 0.1062, 0.586, 0.25], ["In", "4d", 0.4013, 0.3975, 0.25], ["As", "4d", 0.153, 0.9435, 0.25]], "relaxed_in": "r²SCAN", "starting_structure": "a calculated one from the Materials Cloud three-dimensional crystals database, as copied in the data set Massive Atomic Diversity"}, "values": {"filled_shells": {"Ni 3d": {"electrons_per_atom": 8.9, "centre_eV": -2.04, "lower_mark_eV": -3.9, "upper_mark_eV": -0.8}, "In 5s": {"electrons_per_atom": 1.2, "centre_eV": -6.13, "lower_mark_eV": -8.7, "upper_mark_eV": -2.8}, "In 5p": {"electrons_per_atom": 2.2, "centre_eV": -3.79, "lower_mark_eV": -8.5, "upper_mark_eV": -1.1}, "As 4s": {"electrons_per_atom": 1.6, "centre_eV": -12.51, "lower_mark_eV": -13.7, "upper_mark_eV": -6.5}, "As 4p": {"electrons_per_atom": 3.7, "centre_eV": -5.25, "lower_mark_eV": -7.6, "upper_mark_eV": -1.9}}, "states_at_the_fermi_level_per_eV_per_atom": 0.49, "mean_states_per_eV_per_atom_in_ranges_from_the_fermi_level": {"−1.5 to 0 eV": 1.33, "−0.3 to 0 eV": 0.53, "0 to 0.3 eV": 0.52, "0 to 1.5 eV": 0.4}, "shares_at_the_fermi_level_percent": {"Ni 3d": 68, "As 4p": 13, "In 5p": 11, "In 5s": 2, "As 4s": 2, "the rest": 5}, "states_at_the_fermi_level_per_eV_per_atom_of_its_element": {"Ni 3d": 0.55, "In 5s": 0.048, "In 5p": 0.26, "As 4s": 0.047, "As 4p": 0.31}}, "ground_state": {"method": "r²SCAN", "program": "our DFT code", "energy_above_hull_meV_per_atom": 24, "magnetic_order": "none"}, "notes_on_the_results": {"notes": ["Within 1.5 eV of the Fermi level the density of states, per eV and atom and averaged over about 0.1 eV, is highest (2.50) at −1.45 eV. Within 1.5 eV of the Fermi level it is lowest (0.29) at +1.30 eV.", "The remaining notes are on the crystal's structure and ground state.", "Another structure of this formula, one from OQMD in space group P2_1/m, lies 6 meV per atom below the crystal."]}, "run_times": {"this_property": ["Our DFT code, r²SCAN single point with density of states (20 atoms, 210 k-points, 1,040-point k-mesh for the density of states): 68 s on 16 vCPUs (AMD EPYC)."]}}